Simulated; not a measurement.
{"formula": "Ca2Ag3Ga", "space_group": "Cm", "property": "plasma frequency and Fermi velocity", "method": {"name": "r²SCAN", "program": "The DFT code and BoltzTraP2 26.3.1", "known_error": "In our tests on 28 metals, its plasma frequencies missed the measured ones by 13% in the median and were mostly too high, most of all in the magnets Fe and FeSn, at 1.7 and 2.6 times the measured."}, "notes": ["BoltzTraP2 interpolated the bands from 1166 irreducible k-points. The sums over the Fermi surface are at 300 K, without spin–orbit coupling. The plasma frequency is Drude's, unscreened. All electrons are taken to have one mean free path λ, which isn't calculated. Correlations that make electrons heavier are left out."], "values": {"plasma_frequency_eV": 3.74, "rms_fermi_velocity_1e5_m_per_s": 4.62, "resistivity_times_mean_free_path_1e-16_ohm_m2": 17.9, "lowest_plasma_frequency_eV": 2.79, "highest_plasma_frequency_eV": 4.3, "resistivity_times_mean_free_path_along_best_axis_1e-16_ohm_m2": 14.1, "resistivity_times_mean_free_path_along_worst_axis_1e-16_ohm_m2": 26.9}, "structure": {"cell": {"a": 10.603, "b": 4.71, "c": 7.338, "beta": 132.61}, "sites": [["Ca", "2a", 0, 0, 0], ["Ca", "2a", 0.0983, 0, 0.6], ["Ag", "2a", 0.3743, 0, 0.5635], ["Ag", "2a", 0.398, 0, 0.1906], ["Ag", "2a", 0.7094, 0, 0.0256], ["Ga", "2a", 0.7227, 0, 0.4129]], "relaxed_in": "r²SCAN", "starting_structure": "a calculated one from the Alexandria database"}, "ground_state": {"method": "r²SCAN", "program": "dft", "energy_above_hull_meV_per_atom": 23, "magnetic_order": "none"}, "notes_on_the_results": {"notes": ["The plasma frequency is 4.30 eV along b, 3.95 at 5° from c and 2.79 at 5° from the normal to the bc plane, with a root mean square of 3.74. On their own k-mesh, these sums have 0.56 states per eV and atom at the Fermi level.", "The resistivity times λ is 14.1 × 10⁻¹⁶ Ω m² along b, 16.8 at 5° from c and 26.9 at 5° from the normal to the bc plane, with a harmonic mean of 17.9."]}, "run_times": {"this_property": ["r²SCAN single point with band energies (6 atoms, 360 k-points, bands at 157 k-points): 51 s on 4 vCPUs (AMD EPYC).", "r²SCAN single point with band energies, 4 runs (6 atoms, 360 k-points): from 15 s (bands at 320 k-points) to 27 s (bands at 1,166 k-points) on 16 vCPUs (AMD EPYC), summing to 79 s.", "BoltzTraP2, band interpolation and Boltzmann transport, 3 runs (6 atoms, 4 bands): from 5 s (157 irreducible k-points) to 12 s (1,166 irreducible k-points) on 4 vCPUs (Intel Xeon), summing to 23 s.", "Together these used 26 vCPU-minutes."]}}